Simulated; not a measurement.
{"formula": "Sc4RuCu3", "space_group": "P4/mmm", "property": "optical response and colour of a metal", "method": {"name": "r²SCAN", "program": "dft", "known_error": "In our tests on 21 metals, its reflectance near 633 nm missed the measured one by 4 percentage points in the median, but by 19 to 28 in copper, TiN and AuAl₂, and in an earlier test by 38 in VN."}, "notes": ["The spectrum is that of independent particles, without local fields or spin–orbit coupling. The free electrons' damping isn't calculated, but taken as 0.1 eV. The transitions between bands are smeared by 0.1 eV, and their lifetimes, which would smooth peaks and dips, are left out.", "A reflectance is a flat surface's at normal incidence, and the colour is that of its mirror reflection in daylight. They and ε are means over polarisations. The film is free-standing and has that mean ε, and the sunlight is AM1.5G. The sphere is far smaller than the wavelength, and a value for a range is a mean over photon energy. The dip is the lowest clear local minimum from 390 to 750 nm, and its place is only rough.", "r²SCAN puts the filled d bands of Cu too high, so any transitions from them begin too low, in a true metal by some tenths of an eV.", "The lowest plasmon is taken as the first energy at which ε₁ rises through zero with an ε₂ under 2, or under 5 if that zero is sharp. The strongest peak of energy loss can lie far higher. Over 8 eV ε₁ often grazes zero, so the plasmon can be many eV wide, and another zero could have counted. Its energy hasn't been tested against measurement."], "structure": {"cell": {"a": 3.232, "c": 12.88}, "sites": [["Sc", "2g", 0, 0, 0.1194], ["Sc", "2g", 0, 0, 0.3741], ["Ru", "1c", 0.5, 0.5, 0], ["Cu", "1d", 0.5, 0.5, 0.5], ["Cu", "2h", 0.5, 0.5, 0.2488]], "relaxed_in": "r²SCAN", "starting_structure": "a calculated one from the Alexandria database"}, "values": {"unscreened_plasma_energy_of_free_electrons_eV": 5.01, "polarisation_of_plasmon_and_onset": "none, as they are those of the mean ε", "lowest_plasmon_eV": 13.33, "interband_onset_eV": null, "reflectance_percent": {"450 nm": 37, "550 nm": 45, "633 nm": 45, "650 nm": 46}, "permittivity_at_633_nm": {"ε1": -0.77, "ε2": 11}, "dip_in_reflectance": {"wavelength_nm": 420, "reflectance_percent": 34}, "interband_ε2": {"0.5 eV": 46, "0.75 eV": 20, "1 eV": 13, "1.25 eV": 13, "1.5 eV": 14, "2 eV": 11, "3 eV": 8.3, "5 eV": 8.6}, "plasmonic_quality_−ε1/ε2_at_633_nm": 0.07, "colour_CIELAB": {"L*": 72, "a*": -3, "b*": 8, "C*": 8}, "sunlight_absorbed_by_an_opaque_piece_percent": 43, "daylight_through_a_10_nm_film_percent": 37, "width_of_hyperbolic_range_eV": 0.0, "absorption_of_a_small_sphere_in_water_um2_per_um3": {"400 to 700 nm": 22, "700 to 1350 nm": 8.6}, "mean_interband_ε2_from_800_to_2500_nm": 18}, "ground_state": {"method": "r²SCAN", "program": "dft", "energy_above_hull_meV_per_atom": 1, "magnetic_order": "none"}, "notes_on_the_results": {"notes": ["The mean ε₁ first rises through zero at 2.03 eV, but with an ε₂ of 11 that is too damped to count as a plasmon. The lowest zero that is sharp, or has little loss, is the plasmon at 13.33 eV.", "Up to 8 eV, the mean ε₂ of the transitions between bands has a local peak of 15 at 4.1 eV. It is already over 1 at 0.3 eV, the lowest energy that is looked at, so no onset is given. A clear window, in which it stays under 1 just above the plasmon, is looked for only where the plasmon lies under 5 eV.", "Between 0.5 and 5 eV, a small sphere of it in water absorbs with its most prominent peak at 2.72 eV, where its cross-section for each volume is 26 μm² per μm³ and ε is 1.3 + 7.0i for the polarisation that absorbs most. By 5 eV that cross-section has risen further, to 57. The sphere's plasmon needs ε₁ near −3.5 and a small ε₂.", "From 1.98 eV to 2.30 eV, ε₁ is negative for one polarisation and positive for another, and that is the widest of several such stretches. But to count as hyperbolic it has to be larger in size than ε₂ in both, and no such range is 0.05 eV wide. Within that stretch it comes nearest at 2.09 eV, where ε is 1.3 + 12i across c and −1.0 + 9.5i along c."]}, "run_times": {"this_property": ["r²SCAN single point with independent-particle optics (8 atoms, 484 k-points, 66 empty bands): 21 min on 4 vCPUs (AMD EPYC)."]}}